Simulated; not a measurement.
{"formula": "Tl3PbCl5", "space_group": "P4_1", "property": "orbital make-up of the electronic states", "method": {"name": "r²SCAN+rVV10, with Löwdin's projections of the states", "program": "our DFT code", "known_error": "In our tests on 61 crystals, our DFT code and VASP agreed within 0.05 eV on a centre and 1 point on a share nine times in ten, but another choice of orbitals often changes a share by 10 to 60% of itself, and typically moves a centre by 0.1 eV, or by 0.3 for an early metal's d and 0.7 for a metal's p."}, "notes": ["Our DFT code projects the states on free atoms' orbitals, made orthogonal by Löwdin's method, and our own script averages over energy, so counts and shares are approximate.", "A shell's centre is the mean energy of the middle 80% of its filled states, over all its element's atoms, and its marks are the means around their 10% and 90% points. Its count includes its share of the bonds, so a formally empty shell has one too.", "Energies are from the valence-band top, and states are counted down to −17 eV. A shell may have gaps between its marks, so its centre is a mean and needn't be a level. Weight in a distant band can pull a mark far out, and the centre too.", "The shares of the highest filled and the lowest empty state are means over any states that are degenerate with them. Those within 0.3 eV can differ, since a flatter band nearby can outweigh that state.", "The rest of the states lies in shells that aren't named, such as most elements' outer s, or in no orbital, as between the atoms.", "These states are calculated without spin–orbit coupling, which would split Pb 6p and Tl 6p.", "The remaining notes are on the crystal's structure and ground state.", "Without spin–orbit coupling, the gap in r²SCAN+rVV10 of a halide of Tl or Pb is typically about 10% too narrow.", "With spin–orbit coupling a gap in r²SCAN+rVV10 is usually too narrow, so it needn't be nearer the real one than the gap without."], "caution": "The crystal's structure or ground state is in some doubt; see the notes after the results.", "structure": {"cell": {"a": 8.372, "c": 14.654}, "sites": [["Tl", "4a", -0.0007, 0.1819, 0], ["Tl", "4a", 0.1245, 0.3194, 0.5804], ["Tl", "4a", 0.1835, 0.3679, 0.2694], ["Pb", "4a", 0.2975, 0.5025, 0.8446], ["Cl", "4a", 0.0154, 0.3348, 0.7988], ["Cl", "4a", 0.0385, 0.8055, 0.9018], ["Cl", "4a", 0.1762, 0.6515, 0.6716], ["Cl", "4a", 0.1914, 0.4846, 0.0526], ["Cl", "4a", 0.3664, 0.5182, 0.4555]], "relaxed_in": "r²SCAN+rVV10", "starting_structure": "a measured one from the Crystallography Open Database"}, "values": {"filled_shells": {"Tl 6s": {"electrons_per_atom": 1.9, "centre_eV": -3.08, "lower_mark_eV": -4.8, "upper_mark_eV": -0.3}, "Tl 6p": {"electrons_per_atom": 0.8, "centre_eV": null, "lower_mark_eV": null, "upper_mark_eV": -1.3}, "Pb 6s": {"electrons_per_atom": 1.9, "centre_eV": -6.32, "lower_mark_eV": -7.4, "upper_mark_eV": -1.1}, "Pb 6p": {"electrons_per_atom": 1.2, "centre_eV": null, "lower_mark_eV": null, "upper_mark_eV": -1.7}, "Cl 3p": {"electrons_per_atom": 5.4, "centre_eV": -1.91, "lower_mark_eV": -3.8, "upper_mark_eV": -0.7}}, "shares_within_0.3_eV_of_the_valence_band_top_percent": {"Cl 3p": 59, "Tl 6s": 36, "Tl 6p": 3, "Pb 6s": 1, "Pb 6p": 1, "the rest": 1}, "shares_within_0.3_eV_of_the_conduction_band_bottom_percent": {"Tl 6p": 49, "Pb 6p": 29, "Cl 3p": 8, "Tl 6s": 2, "the rest": 12}, "shares_of_the_highest_filled_state_percent": {"Cl 3p": 60, "Tl 6s": 37, "Tl 6p": 1, "Pb 6s": 1, "the rest": 1}, "shares_of_the_lowest_empty_state_percent": {"Tl 6p": 50, "Pb 6p": 29, "Cl 3p": 8, "the rest": 12}}, "ground_state": {"method": "r²SCAN+rVV10", "program": "our DFT code", "energy_above_hull_meV_per_atom": 5, "magnetic_order": "none"}, "notes_on_the_results": {"notes": ["Part of Tl 6p lies far down, among the s bands, which pull its lower mark down to −14.3 eV, and can pull its centre too, which comes out at −4.84 eV, so neither is given as a value.", "Part of Pb 6p lies far down, among the s bands, which pull its lower mark down to −14.3 eV, and can pull its centre too, which comes out at −4.36 eV, so neither is given as a value.", "The remaining notes are on the crystal's structure and ground state.", "Another structure of this formula, one from the Materials Project in space group P2_12_12_1, lies 5 meV per atom below the crystal.", "The ground state's band edges weren't searched for again with spin–orbit coupling, so its gap with that may be too wide."]}, "run_times": {"this_property": ["Our DFT code, r²SCAN+rVV10 single point with density of states (36 atoms, 3×3×3 k-mesh, 196-point k-mesh for the density of states): 3.2 min on 16 vCPUs (AMD EPYC)."]}}